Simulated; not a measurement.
{"formula": "HfNbBi", "space_group": "C2/m", "property": "electric field gradients and quadrupole couplings", "method": {"name": "r²SCAN", "program": "dft", "known_error": "In our tests on 74 crystals, 83 quadrupole couplings of various elements lay typically 10% from the measured ones, and within 25% four times in five, though small ones can be far off."}, "notes": ["The gradients are for atoms at rest. Vzz is the tensor's principal value of largest size. A coupling is the size of eQVzz/h, for the isotope's tabulated quadrupole moment Q (Stone, IAEA, INDC(NDS)-0833, 2021, and for Bi arXiv:2503.19488). The gradients are calculated with harder PAW data than usual, which can change the gradients at elements other than Bi by about a tenth.", "Spin–orbit coupling is left out, which can move the gradients at and beside Hf and Bi. In our tests it moved some heavy elements' by next to nothing, and Bi's in Bi₂Se₃ by over half."], "caution": "Some of these results are doubtful; see the notes after them.", "structure": {"cell": {"a": 10.818, "b": 3.628, "c": 7.616, "beta": 108.8}, "sites": [["Hf", "4i", 0.0825, 0, 0.2153], ["Nb", "4i", 0.3599, 0, 0.054], ["Bi", "4i", 0.1634, 0, 0.6562]], "relaxed_in": "r²SCAN", "starting_structure": "a calculated one from the Alexandria database"}, "values": {"sites": {"Hf": {"Vzz_1e21_V_per_m2": -9.75, "asymmetry": 0.95, "isotope": "177Hf", "quadrupole_coupling_size_MHz": 794, "highest_NQR_line_MHz": 154}, "Nb": {"Vzz_1e21_V_per_m2": 6.22, "asymmetry": 0.84, "isotope": "93Nb", "quadrupole_coupling_size_MHz": 48.1, "highest_NQR_line_MHz": 7.54}, "Bi": {"Vzz_1e21_V_per_m2": -32.0, "asymmetry": 0.49, "Vzz_axis": "at 38° to its shortest bond (to Nb)", "isotope": "209Bi", "quadrupole_coupling_size_MHz": 326, "highest_NQR_line_MHz": 53.3}}}, "ground_state": {"method": "r²SCAN", "program": "dft", "energy_above_hull_meV_per_atom": 64, "magnetic_order": "none"}, "notes_on_the_results": {"notes": ["By Löwdin's projections, Bi's p orbital along the axis of Vzz holds 1.25 electrons, and the two across it 1.12 each on average. These counts move charge from anions to cations, so they compare only between sites with like neighbours, and to about 0.03 electron. In our tests an imbalance of under 0.2 electron followed the gradient poorly.", "At Hf and Nb, a coarser mesh of k-points may change the gradient by up to a quarter, or by 0.04 × 10²¹ V/m² where it is small.", "Where the asymmetry is near 1, Vzz's sign and axis say little."]}, "run_times": {"this_property": ["r²SCAN single point with electric field gradients, 2 runs (6 atoms, 800 eV cutoff): 27 s (1,512 k-points) and 65 s (3,240 k-points) on 16 vCPUs (AMD EPYC).", "r²SCAN single point (6 atoms, 768 k-points): 23 s on 16 vCPUs (Intel Xeon).", "Together these used 31 vCPU-minutes."]}}